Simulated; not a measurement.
{"reaction": "[CdBr2]2 → 2 CdBr2", "what": "Splitting the dimer of cadmium dibromide, in the gas", "about": "Each species is calculated as one uncharged molecule in vacuum, in its lowest form found, whatever its form in a real solid, liquid or vapour. Molecules are chosen to fill series, and some have never been made.", "series": ["Splitting the dimer of MBr2, in the gas", "Splitting the dimer of CdZ2, in the gas"], "method": {"program": "The DFT code, in Gaussian basis sets, with all electrons and scalar relativity (X2C).", "structures": "Shapes, conformers and spins were searched with the learned potential OrbMol-v2. The lowest few of each spin were then relaxed in PBE0-D3(BJ), which also gave the harmonic vibrations. That used x2c-TZVPPall on C and H, and the energies' basis on other atoms.", "energies": "Single points on those structures, each with a search for lower electronic states, in x2c-TZVPPall (quadruple zeta from K on) with added diffuse functions, and with no counterpoise correction. Open shells are unrestricted, and so is a singlet where that lowers it. Each species has the spin that is lowest in ωB97M-V, which is the main method. ωB97M(2) is a double hybrid.", "CCSD(T)": "On restricted Hartree–Fock orbitals, in x2c-TZVPPall, plus MP2's change on going to x2c-QZVPPall with added diffuse functions. Hf to Hg instead have cc-pwCVTZ-PP and cc-pwCVQZ-PP, with core potentials. The valence is correlated, with any shells just under it, and the rest is frozen. It isn't extrapolated to a complete basis.", "thermal_terms": "An ideal gas at 1 bar, of rigid rotors with PBE0-D3(BJ)'s unscaled harmonic vibrations. The entropy of modes under about 100 cm⁻¹ is damped by Grimme's formula. Only one conformer counts, so entropies and free energies of floppy molecules are rough. All the methods share these terms, and the spin–orbit shift.", "charges_and_bond_orders": "Intrinsic charges and spin populations come from the DFT code's own form of intrinsic atomic orbitals, and bond orders are Wiberg–Mayer indices in similar orbitals.", "spin_orbit_coupling": "Its shift is that of self-consistent two-component PBE0, in a triple-zeta basis with spin–orbit core potentials on heavy atoms. A light degenerate radical has its first-order lowering instead, and a free F, Cl or Br atom has its hydride's shift plus that lowering (an atom's from the DFT code's built-in PBE atom)."}, "check_against_measurements": "This reaction counts as unchecked, as the check had too few cases like it. On 20 measured enthalpies of splitting dimers (halides of Li, Na, K, Al, Ga, In, Sn and Fe, and Al2Me6), ωB97M-V is off by a mean of 5 kJ/mol (3.1%), and passes the marks that were set beforehand.", "check_of_the_search": "Of 139 random reactions that were searched again, with 2.5 times the effort and other random starts, 0 of 263 species and 2 of 32 saddles came out over 4 kJ/mol lower. The largest fall in a barrier was 41 kJ/mol (13%). The reaction enthalpies moved by a mean of 0.1 kJ/mol (0.04%). That leaves out 1 whose repeat hadn't ended.", "products_less_reactants": {"enthalpy_at_298_K_kJ_per_mol": {"ωB97M-V": 87.8, "PBE0-D3(BJ)": 87.0, "r²SCAN-D4": 89.5, "ωB97M(2)": 89.8, "CCSD(T)": 87.1}, "agreement": "The 5 values agree on its sign. They span 3 kJ/mol, or 3% of ωB97M-V's.", "its_parts_kJ_per_mol": {"ωB97M-V electronic energy": 90.2, "spin–orbit shift": -0.1, "PBE0-D3(BJ) zero-point energy": -0.9, "heating to 298 K": -1.4}, "PBE0-D3(BJ)_entropy_at_298_K_J_per_mol_K": 131, "ωB97M-V_Gibbs_energy_at_1_bar_kJ_per_mol": {"298 K": 49, "500 K": 20, "700 K": -9}, "D3(BJ)_dispersion's_part_of_PBE0's_value_kJ_per_mol": 15.5}, "ceilings_on_the_rate": {"method": "A rough ceiling, as no path was searched: the equilibrium constant, times the rate at which the two products would rejoin if every collision of hard spheres 5 Å across did so, and at most kT/h. A barrier to rejoining, a change of spin or the need to line up makes the real rate lower, perhaps by powers of ten. It's the forward rate alone, in the high-pressure limit, so a small molecule at a reactor's pressure can be far slower, and a surface far faster. The rates aren't checked against measurements, and an error of 10 kJ/mol changes one 8-fold at 300 °C. The methods share their entropies, whose error can be tenfold too, and isn't in the spread.", "200 °C": {"log10_of_the_rate_per_s": {"ωB97M-V": 6.6, "PBE0-D3(BJ)": 6.7, "r²SCAN-D4": 6.4, "ωB97M(2)": 6.4, "CCSD(T)": 6.7}, "spread_across_methods_in_powers_of_ten": 0.3, "in_ωB97M-V": {"set_by": "the products' parting", "ΔH_kJ_per_mol": 86, "log10_of_the_prefactor_of_exp(−ΔH/RT)_per_s": 16.1}}, "300 °C": {"log10_of_the_rate_per_s": {"ωB97M-V": 8.3, "PBE0-D3(BJ)": 8.4, "r²SCAN-D4": 8.2, "ωB97M(2)": 8.1, "CCSD(T)": 8.4}, "spread_across_methods_in_powers_of_ten": 0.2, "in_ωB97M-V": {"set_by": "the products' parting", "ΔH_kJ_per_mol": 85, "log10_of_the_prefactor_of_exp(−ΔH/RT)_per_s": 16.1}}, "400 °C": {"log10_of_the_rate_per_s": {"ωB97M-V": 9.5, "PBE0-D3(BJ)": 9.6, "r²SCAN-D4": 9.4, "ωB97M(2)": 9.4, "CCSD(T)": 9.6}, "spread_across_methods_in_powers_of_ten": 0.2, "in_ωB97M-V": {"set_by": "the products' parting", "ΔH_kJ_per_mol": 85, "log10_of_the_prefactor_of_exp(−ΔH/RT)_per_s": 16.1}}}, "species": [{"species": "[CdBr2]2", "name": "cadmium dibromide dimer", "formula": "Br4Cd2", "spin": "singlet", "starts_relaxed": {"by the learned potential": 40, "by DFT, until clearly higher": 3}, "in_PBE0-D3(BJ)": {"bonds_to_the_centre": [{"ligand": "Br", "count": 2, "distances_Å": {"Cd–Br": 2.421}, "bond_order": 0.54, "relaxed_force_constant_N_per_m": 184, "ligand's_intrinsic_charge_e": -0.65}, {"ligand": "Br", "count": 2, "binds": "bridging", "distances_Å": {"Cd–Br": [2.616, 2.617]}, "sum_of_those_bonds'_orders": 0.54, "ligand's_intrinsic_charge_e": -0.66}], "angles_degrees": {"Br–Cd–Br": [93, 134]}, "distance_between_the_centres_Å": 3.603, "bond_order_between_the_centres": 0.0, "centre's_charge_e": {"intrinsic": 1.3, "Bader": 1.0}, "dipole_moment_D": 0.01, "highest_filled_level_eV": -8.18, "orbital_gap_eV": 5.59, "zero_point_energy_kJ_per_mol": 8.7, "entropy_at_298_K_J_per_mol_K": 473, "strongest_harmonic_infrared_bands_[cm⁻¹,km/mol]": [[157, 14], [178, 33], [266, 90]], "atoms_Å": "Cd 0.000 0.000 0.000; Br -0.910 0.804 -2.095; Br 0.379 1.104 2.342; Cd 1.361 -1.195 3.114; Br 2.281 -1.998 5.205; Br 0.977 -2.299 0.774"}}, {"species": "CdBr2", "name": "cadmium dibromide", "formula": "Br2Cd", "spin": "singlet", "starts_relaxed": {"by the learned potential": 8, "by DFT, until clearly higher": 3}, "in_PBE0-D3(BJ)": {"bonds_to_the_centre": [{"ligand": "Br", "count": 2, "distances_Å": {"Cd–Br": 2.394}, "bond_order": 0.54, "relaxed_force_constant_N_per_m": 199, "ligand's_intrinsic_charge_e": -0.63}], "angles_degrees": {"Br–Cd–Br": [180]}, "centre's_charge_e": {"intrinsic": 1.25, "Bader": 0.95}, "dipole_moment_D": 0.0, "highest_filled_level_eV": -8.36, "orbital_gap_eV": 6.09, "zero_point_energy_kJ_per_mol": 3.9, "entropy_at_298_K_J_per_mol_K": 302, "strongest_harmonic_infrared_bands_[cm⁻¹,km/mol]": [[320, 40]], "atoms_Å": "Cd 0.000 0.000 0.000; Br -2.036 0.449 1.177; Br 2.035 -0.449 -1.177"}}], "notes_on_the_results": {"remarks": ["The dimer is bridged by 2 Br."]}, "run_times": ["search over shapes, conformers and spins, with the learned potential OrbMol-v2, 2 runs (3 to 6 atoms): 16 to 46 s each on 4 vCPUs (AMD EPYC, Intel Xeon).", "PBE0-D3(BJ) relaxations and vibrations, in the DFT code (6 atoms): 778 s on 8 vCPUs (AMD EPYC).", "single points in four functionals, with PBE0's charges and bond orders, in the DFT code (6 atoms): 152 s on 8 vCPUs (AMD EPYC).", "PBE0-D3(BJ) relaxations and vibrations, in the DFT code (3 atoms): 184 s on 4 vCPUs (AMD EPYC).", "single points in four functionals, with PBE0's charges and bond orders, in the DFT code (3 atoms): 74 s on 4 vCPUs (AMD EPYC).", "PBE0 single points without and with spin–orbit coupling, in the DFT code (6 atoms): 34 s on 8 vCPUs (AMD EPYC).", "CCSD(T) in a triple-zeta basis, and MP2 in a quadruple-zeta one, in the DFT code (6 atoms): 513 s on 16 vCPUs (AMD EPYC).", "PBE0 single points without and with spin–orbit coupling, in the DFT code (3 atoms): 11 s on 4 vCPUs (AMD EPYC).", "CCSD(T) in a triple-zeta basis, and MP2 in a quadruple-zeta one, in the DFT code (3 atoms): 17 s on 8 vCPUs (AMD EPYC)."]}